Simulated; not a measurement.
{"series": "surface segregation, as the crystal changes (dopant: N; its sublattice: anion sites; face: (001)-2×2; cover: H)", "what_changes": "the crystal", "about": "These values are gathered from the members' own records, and the series may have further members that aren't given here. A pair of members is compared in the methods that have both. The methods disagree on it if two put it in opposite orders, each by more than any stated margin, and it's otherwise too close to tell if one is within that margin. Signs are counted likewise. A percentage is null where the mean size is within the margin. Agreement between methods doesn't show that they're right.", "quantities": [{"quantity": "the segregation energy from a deep layer to the lowest site in the outermost layer of the atoms that it replaces, with any cover left in place, in eV", "methods_and_checks": ["Plane-wave PAW DFT on slabs in the DFT code, with no zero-point terms. The structures were relaxed with r²SCAN+rVV10, and any other method is a single point on those. This sort of step missed our check against measurements. Against 6 measured segregation enthalpies on Si(001) and Ge(001), r²SCAN+rVV10 was off by 0.29 eV on average (53% of their mean size), and too low in 4. On the same structures the error was 0.30 eV (53%) in HSE06-D3(BJ), 0.26 eV (47%) in rev-vdW-DF2, 0.28 eV (51%) in RPBE. Of 9 differences over 0.3 eV between those cases, r²SCAN+rVV10 had the right sign in 8, and was off by 0.39 eV (72%) on average. The references are all one laboratory's, from growth that may not have reached equilibrium, and no compound was checked. RPBE has no dispersion term, so can put a state that dispersion binds, as it does a large adsorbed molecule, far too high. The methods' agreement is therefore also counted without it. "], "members": [{"member": "GaP", "r²SCAN+rVV10": -0.41, "HSE06-D3(BJ)": -0.5, "rev-vdW-DF2": -0.41, "RPBE": -0.47, "ωB97M-V": -0.4}, {"member": "InP", "r²SCAN+rVV10": -0.61, "HSE06-D3(BJ)": -0.74, "rev-vdW-DF2": -0.64, "RPBE": -0.72, "ωB97M-V": -0.66}], "agreement": {"margin": 0.03, "all methods but RPBE": {"on_each_member's_sign": {"agree": 2, "disagree": 0}, "on_each_pair's_order": {"agree": 1, "disagree": 0}}, "all methods": {"on_each_member's_sign": {"agree": 2, "disagree": 0}, "on_each_pair's_order": {"agree": 1, "disagree": 0}}, "HSE06-D3(BJ) against r²SCAN+rVV10": {"on_each_member's_sign": {"agree": 2, "disagree": 0}, "on_each_pair's_order": {"agree": 1, "disagree": 0}, "mean_difference": -0.11, "mean_absolute_difference_as_percent_of_the_mean_size": 21.6, "mean_absolute_difference_in_changes_between_members_as_percent_of_their_mean_size": 20.0}, "rev-vdW-DF2 against r²SCAN+rVV10": {"on_each_member's_sign": {"agree": 2, "disagree": 0}, "on_each_pair's_order": {"agree": 1, "disagree": 0}, "mean_difference": -0.015, "mean_absolute_difference_as_percent_of_the_mean_size": 2.9, "mean_absolute_difference_in_changes_between_members_as_percent_of_their_mean_size": 15.0}, "ωB97M-V against r²SCAN+rVV10": {"on_each_member's_sign": {"agree": 2, "disagree": 0}, "on_each_pair's_order": {"agree": 1, "disagree": 0}, "mean_difference": -0.02, "mean_absolute_difference_as_percent_of_the_mean_size": 5.9, "mean_absolute_difference_in_changes_between_members_as_percent_of_their_mean_size": 30.0}, "RPBE against r²SCAN+rVV10": {"on_each_member's_sign": {"agree": 2, "disagree": 0}, "on_each_pair's_order": {"agree": 1, "disagree": 0}, "mean_difference": -0.085, "mean_absolute_difference_as_percent_of_the_mean_size": 16.7, "mean_absolute_difference_in_changes_between_members_as_percent_of_their_mean_size": 25.0}}}, {"quantity": "the segregation energy from a deep layer to the lowest site in the second outermost layer of the atoms that it replaces, with any cover left in place, in eV", "methods_and_checks": ["Plane-wave PAW DFT on slabs in the DFT code, with no zero-point terms. The structures were relaxed with r²SCAN+rVV10, and any other method is a single point on those. This sort of step missed our check against measurements. Against 6 measured segregation enthalpies on Si(001) and Ge(001), r²SCAN+rVV10 was off by 0.29 eV on average (53% of their mean size), and too low in 4. On the same structures the error was 0.30 eV (53%) in HSE06-D3(BJ), 0.26 eV (47%) in rev-vdW-DF2, 0.28 eV (51%) in RPBE. Of 9 differences over 0.3 eV between those cases, r²SCAN+rVV10 had the right sign in 8, and was off by 0.39 eV (72%) on average. The references are all one laboratory's, from growth that may not have reached equilibrium, and no compound was checked. RPBE has no dispersion term, so can put a state that dispersion binds, as it does a large adsorbed molecule, far too high. The methods' agreement is therefore also counted without it. "], "members": [{"member": "GaP", "r²SCAN+rVV10": -0.66, "HSE06-D3(BJ)": -0.68, "rev-vdW-DF2": -0.56, "RPBE": -0.56, "ωB97M-V": -0.7}, {"member": "InP", "r²SCAN+rVV10": -0.55, "HSE06-D3(BJ)": -0.57, "rev-vdW-DF2": -0.46, "RPBE": -0.48, "ωB97M-V": -0.61}], "agreement": {"margin": 0.03, "all methods but RPBE": {"on_each_member's_sign": {"agree": 2, "disagree": 0}, "on_each_pair's_order": {"agree": 1, "disagree": 0}}, "all methods": {"on_each_member's_sign": {"agree": 2, "disagree": 0}, "on_each_pair's_order": {"agree": 1, "disagree": 0}}, "HSE06-D3(BJ) against r²SCAN+rVV10": {"on_each_member's_sign": {"agree": 2, "disagree": 0}, "on_each_pair's_order": {"agree": 1, "disagree": 0}, "mean_difference": -0.02, "mean_absolute_difference_as_percent_of_the_mean_size": 3.3, "mean_absolute_difference_in_changes_between_members_as_percent_of_their_mean_size": 0.0}, "rev-vdW-DF2 against r²SCAN+rVV10": {"on_each_member's_sign": {"agree": 2, "disagree": 0}, "on_each_pair's_order": {"agree": 1, "disagree": 0}, "mean_difference": 0.095, "mean_absolute_difference_as_percent_of_the_mean_size": 15.7, "mean_absolute_difference_in_changes_between_members_as_percent_of_their_mean_size": 9.1}, "ωB97M-V against r²SCAN+rVV10": {"on_each_member's_sign": {"agree": 2, "disagree": 0}, "on_each_pair's_order": {"agree": 1, "disagree": 0}, "mean_difference": -0.05, "mean_absolute_difference_as_percent_of_the_mean_size": 8.3, "mean_absolute_difference_in_changes_between_members_as_percent_of_their_mean_size": 18.2}, "RPBE against r²SCAN+rVV10": {"on_each_member's_sign": {"agree": 2, "disagree": 0}, "on_each_pair's_order": {"agree": 1, "disagree": 0}, "mean_difference": 0.085, "mean_absolute_difference_as_percent_of_the_mean_size": 14.0, "mean_absolute_difference_in_changes_between_members_as_percent_of_their_mean_size": 27.3}}}]}